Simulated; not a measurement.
{"material": "amorphous Al₀.₇Ta₀.₃O₁.₈ on monolayer MoTe₂", "family": "amorphous insulators on monolayer channels", "design": {"channel": "MoTe2", "host": "Al", "guest": "Ta", "share": 0.3, "nitrogen": 0}, "what": "one periodic stack of amorphous Al₀.₇Ta₀.₃O₁.₈ and monolayer MoTe₂, with two interfaces", "formula": "Al38Mo12Ta16H8O101Te24", "method": "A stack is periodic, with one perfect trigonal prismatic sheet of 12 formula units between the two faces of a film of the insulator. The film was melted and quenched alone by the learned potential PET-MAD, with every mass set to 25 u, and four hydrogens on each face, which extra anions balance (two H₂O in an oxide). Restraints kept it within 21 Å, the anions apart, and each hydrogen on an anion near its face. That potential, with D3's dispersion, laid the sheet on the film and set the stack's height. Then r²SCAN+rVV10 relaxed its atoms for up to about eight steps at Γ, and r²SCAN at one other k-point lined up the sheet and the film's middle by the potentials at their atoms. The insulator's edges are medians over 6 cells of the glass alone, which PET-MAD quenched and r²SCAN relaxed. They are from PBE0 with 1/ε∞ of exact exchange, in one snapshot of PET-MAD's zero-point and 300 K vibrations. The sheet is cut from the 2H crystal, as r²SCAN+rVV10 relaxes that. Its edges are the free sheet's in HSE06, each moved as spin–orbit coupling moves r²SCAN's. The code is our DFT code, but for the crystal, the spin–orbit shifts and the glass's ε∞, which are VASP's.", "check_against_measurements": {"summary": "This method failed its check, against 20 barriers for holes by photoemission on MoS₂ and WS₂ of one or more layers. A change of insulator was 1.31 eV off (root mean square), where 0.5 was allowed and predicting no change gives 1.28. The values were 1.0 eV off, and the worst, one each of TiO₂ and ZnO, 2.5 eV. Three changes of channel on silica were 0.95 eV off, against 0.57. Six conduction edges by internal photoemission were from 0.4 eV too low to 1.4 eV too high. These figures are from before hydrogen was tethered to the anions in the melt. The channel's gap, which the barrier for electrons subtracts, is unchecked, as are the density, the permittivity and the bonds.", "properties": {}}, "caveats": ["The barriers rest on the dipoles of the film's faces, which the potential and the assumed amount of hydrogen set, and the standard errors leave that out. The potential feels no long-range field, and nothing keeps a film unpolarised. So a stack's barriers are for the film's middle, between faces whose own can differ by 2 eV. An insulator that is grown on a sheet may meet it quite differently, and its screening of the sheet's gap isn't included.", "A stack has a gap if r²SCAN gives it over 0.3 eV at its one k-point. The others are averaged in, and the mean is unsound if they are the majority.", "By our own rule, a cell is partly crystallised if its cations' strongest Bragg peak is over half a perfect crystal's. Glassy ones have 0.15 to 0.4 of it, and some lie between.", "The hybrid's gaps of these glasses can miss those of real films by about 2 eV either way. Silica's is 9.9 eV against a measured 8.9 (Afanas'ev and Stesmans, 2000).", "The quick quench leaves defects in some films, such as molecules of water, or silicon with under four anions."], "this_stack": {"electron_barrier_ev": 1.165, "hole_barrier_ev": 4.106, "r2scan_gap_at_one_k_point_ev": 1.522}, "mean_of_all_stacks": {"electron_barrier_ev": 1.264, "hole_barrier_ev": 4.007, "percent_with_a_gap": 100.0}, "partly_crystallised": false, "strongest_bragg_peak_of_the_cations": 0.173, "closest_pair_across_without_hydrogen": {"atoms": "Te–O", "angstrom": 3.07}, "hydrogens_on_no_anion": 0, "oxygens_with_two_or_more_hydrogens": 0, "quench_ps": 13.8, "structure_from_learned_potential": {"lattice_angstrom": [[12.271, 0.0, 0.0], [-6.135, 10.627, 0.0], [0.0, 0.0, 27.258]], "sites_fractional": [["Mo", 0.1875, 0.6729, 0.0741], ["Te", 0.8519, 0.3394, 0.0067], ["Te", 0.8517, 0.3383, 0.1386], ["Mo", 0.3532, 0.0061, 0.074], ["Te", 0.0216, 0.6731, 0.0089], ["Te", 0.0191, 0.6716, 0.1395], ["Mo", 0.1868, 0.1729, 0.0731], ["Te", 0.8525, 0.8378, 0.0076], ["Te", 0.8529, 0.8397, 0.1399], ["Mo", 0.3525, 0.5054, 0.0734], ["Te", 0.0193, 0.1721, 0.0074], ["Te", 0.0209, 0.1748, 0.1383], ["Mo", 0.5194, 0.8385, 0.074], ["Te", 0.1869, 0.5069, 0.0074], ["Te", 0.1858, 0.5055, 0.1393], ["Mo", 0.5183, 0.3383, 0.0748], ["Te", 0.1861, 0.0048, 0.0078], ["Te", 0.186, 0.0063, 0.1395], ["Mo", 0.686, 0.6728, 0.0742], ["Te", 0.3537, 0.3388, 0.0077], ["Te", 0.3512, 0.3388, 0.1398], ["Mo", 0.8536, 0.0056, 0.0737], ["Te", 0.5197, 0.6723, 0.0078], ["Te", 0.5184, 0.6716, 0.1398], ["Mo", 0.6855, 0.1726, 0.073], ["Te", 0.3536, 0.8395, 0.0079], ["Te", 0.3534, 0.8395, 0.1399], ["Mo", 0.8521, 0.5052, 0.0736], ["Te", 0.5183, 0.1728, 0.0082], ["Te", 0.5204, 0.1721, 0.1401], ["Mo", 0.019, 0.8391, 0.074], ["Te", 0.6833, 0.5042, 0.0089], ["Te", 0.6864, 0.5058, 0.14], ["Mo", 0.0192, 0.3403, 0.0727], ["Te", 0.6864, 0.0043, 0.0082], ["Te", 0.6867, 0.0068, 0.1391], ["O", 0.7857, 0.8937, 0.7812], ["O", 0.6856, 0.6623, 0.3267], ["Al", 0.0005, 0.2082, 0.4684], ["O", 0.6033, 0.1943, 0.4707], ["O", 0.0057, 0.4947, 0.8731], ["O", 0.3635, 0.5569, 0.4648], ["Al", 0.1967, 0.6165, 0.3722], ["Al", 0.9685, 0.6214, 0.7656], ["Al", 0.0938, 0.493, 0.822], ["O", 0.9948, 0.3888, 0.2325], ["Al", 0.1166, 0.7433, 0.4942], ["Al", 0.5587, 0.7032, 0.5628], ["O", 0.5486, 0.6721, 0.4028], ["O", 0.401, 0.1637, 0.7469], ["O", 0.3141, 0.146, 0.4719], ["Al", 0.741, 0.2624, 0.3181], ["Al", 0.0163, 0.427, 0.2941], ["O", 0.4401, 0.1945, 0.8884], ["O", 0.6574, 0.0555, 0.7572], ["O", 0.1354, 0.7395, 0.7718], ["Al", 0.5816, 0.188, 0.879], ["Ta", 0.8115, 0.8911, 0.628], ["Al", 0.9815, 0.9857, 0.3824], ["O", 0.5766, 0.5813, 0.5947], ["O", 0.2242, 0.0839, 0.5576], ["O", 0.2467, 0.0188, 0.8191], ["O", 0.489, 0.4238, 0.4769], ["O", 0.0962, 0.3714, 0.4556], ["O", 0.162, 0.5631, 0.3083], ["O", 0.6815, 0.8836, 0.6833], ["O", 0.1596, 0.1948, 0.6161], ["O", 0.5715, 0.515, 0.7125], ["O", 0.9841, 0.2633, 0.6146], ["O", 0.5956, 0.0193, 0.3958], ["O", 0.9145, 0.5439, 0.5966], ["Ta", 0.7244, 0.1977, 0.5103], ["O", 0.3422, 0.746, 0.3889], ["Al", 0.2324, 0.9453, 0.4129], ["O", 0.4497, 0.3503, 0.5771], ["O", 0.4223, 0.5082, 0.8364], ["O", 0.1307, 0.3989, 0.6924], ["Ta", 0.3847, 0.1838, 0.8247], ["Al", 0.7672, 0.6593, 0.3784], ["Ta", 0.0874, 0.6906, 0.6163], ["Al", 0.0333, 0.4772, 0.4673], ["Ta", 0.9431, 0.1312, 0.3107], ["O", 0.4988, 0.7856, 0.77], ["O", 0.2137, 0.9001, 0.4774], ["O", 0.857, 0.4406, 0.4576], ["O", 0.2563, 0.8101, 0.6405], ["Al", 0.4875, 0.9043, 0.5393], ["O", 0.8899, 0.8079, 0.8594], ["O", 0.1076, 0.7651, 0.5567], ["O", 0.1443, 0.7932, 0.3875], ["O", 0.7688, 0.3093, 0.5688], ["Al", 0.296, 0.032, 0.5159], ["O", 0.8362, 0.0015, 0.3617], ["O", 0.1242, 0.3727, 0.8197], ["Ta", 0.2726, 0.1283, 0.7003], ["Al", 0.4398, 0.8962, 0.4127], ["O", 0.2529, 0.4962, 0.3739], ["O", 0.9211, 0.0351, 0.6675], ["O", 0.4909, 0.0501, 0.6832], ["Ta", 0.506, 0.4635, 0.649], ["O", 0.2602, 0.2501, 0.8217], ["Al", 0.826, 0.7783, 0.8002], ["Ta", 0.0385, 0.2051, 0.6741], ["O", 0.6215, 0.2317, 0.2781], ["Al", 0.2893, 0.5068, 0.7002], ["O", 0.5907, 0.6405, 0.5116], ["O", 0.0437, 0.0636, 0.3244], ["Ta", 0.5529, 0.1269, 0.7446], ["O", 0.008, 0.4887, 0.7664], ["O", 0.676, 0.6441, 0.801], ["O", 0.1762, 0.6371, 0.4843], ["O", 0.8903, 0.3881, 0.6698], ["O", 0.8022, 0.7516, 0.6576], ["Al", 0.3453, 0.6829, 0.4868], ["O", 0.0162, 0.118, 0.4227], ["O", 0.9051, 0.0872, 0.2436], ["Ta", 0.8555, 0.4961, 0.8752], ["O", 0.2206, 0.3797, 0.2616], ["O", 0.3811, 0.2941, 0.664], ["Al", 0.6933, 0.0037, 0.3537], ["Al", 0.0838, 0.0915, 0.5645], ["Al", 0.7649, 0.415, 0.6871], ["O", 0.9058, 0.8128, 0.3878], ["O", 0.8549, 0.1933, 0.4786], ["Ta", 0.662, 0.9053, 0.7473], ["Al", 0.8011, 0.5498, 0.4723], ["Al", 0.5538, 0.4824, 0.5373], ["O", 0.7724, 0.136, 0.3144], ["O", 0.4307, 0.8522, 0.476], ["O", 0.7161, 0.3361, 0.8838], ["O", 0.9271, 0.7637, 0.7579], ["O", 0.3926, 0.9938, 0.5531], ["Ta", 0.3929, 0.9647, 0.6265], ["Al", 0.5608, 0.1692, 0.4062], ["O", 0.1763, 0.9632, 0.7203], ["O", 0.5096, 0.3587, 0.8034], ["O", 0.6735, 0.4286, 0.6383], ["Al", 0.5398, 0.5807, 0.4538], ["Ta", 0.9681, 0.4027, 0.597], ["O", 0.0325, 0.303, 0.3228], ["O", 0.3949, 0.0128, 0.4047], ["O", 0.3653, 0.9166, 0.7656], ["Al", 0.2486, 0.428, 0.4299], ["O", 0.2468, 0.6311, 0.82], ["O", 0.68, 0.8433, 0.5846], ["O", 0.022, 0.7534, 0.6608], ["O", 0.088, 0.1611, 0.5074], ["Al", 0.9876, 0.3817, 0.7184], ["Al", 0.7544, 0.4462, 0.5828], ["O", 0.117, 0.549, 0.6185], ["O", 0.3185, 0.0836, 0.6374], ["O", 0.8557, 0.5618, 0.7147], ["Al", 0.274, 0.4066, 0.8112], ["Al", 0.1664, 0.1409, 0.4489], ["O", 0.9641, 0.6874, 0.4674], ["O", 0.5997, 0.8614, 0.3227], ["O", 0.8572, 0.6236, 0.9134], ["Al", 0.2594, 0.4879, 0.3091], ["O", 0.1585, 0.1831, 0.7153], ["O", 0.8819, 0.4121, 0.3209], ["Al", 0.3152, 0.2135, 0.6013], ["O", 0.6677, 0.2862, 0.7256], ["O", 0.0015, 0.4243, 0.531], ["Ta", 0.5236, 0.5094, 0.7838], ["O", 0.858, 0.5565, 0.8147], ["O", 0.4205, 0.5915, 0.2979], ["Ta", 0.5555, 0.6977, 0.3361], ["O", 0.9423, 0.9585, 0.5808], ["Al", 0.4134, 0.289, 0.4402], ["O", 0.497, 0.2671, 0.3961], ["O", 0.7195, 0.282, 0.381], ["O", 0.6401, 0.0367, 0.5313], ["O", 0.5025, 0.9164, 0.6064], ["O", 0.043, 0.5242, 0.4017], ["O", 0.7105, 0.4951, 0.5298], ["O", 0.3467, 0.4619, 0.7519], ["O", 0.5869, 0.0667, 0.9073], ["O", 0.5323, 0.1494, 0.8153], ["O", 0.2732, 0.2988, 0.4262], ["O", 0.2868, 0.6474, 0.7131], ["O", 0.3902, 0.5189, 0.6535], ["O", 0.9332, 0.219, 0.721], ["O", 0.8641, 0.5878, 0.377], ["O", 0.1327, 0.0094, 0.4095], ["O", 0.7012, 0.5913, 0.4361], ["Al", 0.8671, 0.442, 0.3869], ["O", 0.4342, 0.7299, 0.5446], ["Ta", 0.3212, 0.7413, 0.7687], ["Al", 0.9899, 0.7298, 0.4022], ["Al", 0.8905, 0.7152, 0.6963], ["Al", 0.2127, 0.9055, 0.7723], ["H", 0.0558, 0.364, 0.2241], ["H", 0.8401, 0.1001, 0.2298], ["H", 0.57, 0.2683, 0.2848], ["H", 0.2922, 0.3956, 0.242], ["H", 0.1727, 0.1856, 0.8198], ["H", 0.9387, 0.8918, 0.8719], ["H", 0.663, 0.0631, 0.9082], ["H", 0.8716, 0.7035, 0.8956]]}, "structure_after_r2scan": {"lattice_angstrom": [[12.271, 0.0, 0.0], [-6.135, 10.627, 0.0], [0.0, 0.0, 27.258]], "sites_fractional": [["Mo", 0.2128, 0.7537, 0.0708], ["Te", 0.8763, 0.4224, 0.0021], ["Te", 0.8775, 0.4228, 0.1357], ["Mo", 0.3779, 0.0845, 0.0706], ["Te", 0.0477, 0.7554, 0.0046], ["Te", 0.0436, 0.7525, 0.1359], ["Mo", 0.213, 0.2542, 0.0696], ["Te", 0.8776, 0.9187, 0.004], ["Te", 0.8782, 0.9191, 0.1367], ["Mo", 0.377, 0.5849, 0.0703], ["Te", 0.0449, 0.2532, 0.0037], ["Te", 0.0461, 0.2548, 0.1343], ["Mo", 0.5427, 0.919, 0.0713], ["Te", 0.2116, 0.5873, 0.0039], ["Te", 0.2089, 0.584, 0.136], ["Mo", 0.5417, 0.4182, 0.0709], ["Te", 0.2121, 0.086, 0.0042], ["Te", 0.2113, 0.0868, 0.1361], ["Mo", 0.7102, 0.7544, 0.0707], ["Te", 0.3783, 0.42, 0.0036], ["Te", 0.3765, 0.4189, 0.1367], ["Mo", 0.8801, 0.0854, 0.0702], ["Te", 0.5432, 0.7536, 0.0048], ["Te", 0.5429, 0.7521, 0.1368], ["Mo", 0.7132, 0.2569, 0.07], ["Te", 0.378, 0.9187, 0.0044], ["Te", 0.3773, 0.9192, 0.1376], ["Mo", 0.8772, 0.587, 0.0691], ["Te", 0.5437, 0.2523, 0.0051], ["Te", 0.545, 0.2524, 0.1366], ["Mo", 0.0443, 0.9202, 0.0702], ["Te", 0.7062, 0.586, 0.0053], ["Te", 0.711, 0.5864, 0.136], ["Mo", 0.0417, 0.4206, 0.0689], ["Te", 0.7125, 0.0868, 0.0066], ["Te", 0.7136, 0.0889, 0.1359], ["O", 0.7785, 0.8738, 0.7826], ["O", 0.6856, 0.6443, 0.3255], ["Al", 0.9942, 0.1895, 0.469], ["O", 0.5967, 0.174, 0.4716], ["O", 0.005, 0.4693, 0.8747], ["O", 0.362, 0.5416, 0.4647], ["Al", 0.1911, 0.5948, 0.3754], ["Al", 0.961, 0.6017, 0.7686], ["Al", 0.089, 0.473, 0.8224], ["O", 0.9876, 0.3746, 0.2347], ["Al", 0.1112, 0.7269, 0.4956], ["Al", 0.5524, 0.6868, 0.5612], ["O", 0.5449, 0.6527, 0.4011], ["O", 0.3929, 0.1447, 0.7461], ["O", 0.3092, 0.1275, 0.4721], ["Al", 0.7382, 0.2468, 0.3203], ["Al", 0.0123, 0.4143, 0.2957], ["O", 0.4357, 0.1763, 0.8875], ["O", 0.6499, 0.0353, 0.7573], ["O", 0.1299, 0.7213, 0.7727], ["Al", 0.5776, 0.1685, 0.8786], ["Ta", 0.8031, 0.8694, 0.6296], ["Al", 0.975, 0.9699, 0.3815], ["O", 0.5675, 0.5636, 0.594], ["O", 0.2181, 0.0657, 0.5578], ["O", 0.2418, 0.0004, 0.8187], ["O", 0.4833, 0.4064, 0.477], ["O", 0.0928, 0.3536, 0.4581], ["O", 0.1604, 0.5482, 0.3111], ["O", 0.6748, 0.8623, 0.6845], ["O", 0.1527, 0.1739, 0.6174], ["O", 0.5644, 0.4993, 0.7119], ["O", 0.9773, 0.2452, 0.6156], ["O", 0.5912, 0.0034, 0.3945], ["O", 0.9095, 0.5285, 0.5963], ["Ta", 0.7213, 0.1841, 0.5109], ["O", 0.3316, 0.7202, 0.4018], ["Al", 0.2269, 0.9282, 0.4132], ["O", 0.4443, 0.3329, 0.577], ["O", 0.4151, 0.49, 0.8359], ["O", 0.1235, 0.3801, 0.6927], ["Ta", 0.3778, 0.1655, 0.8249], ["Al", 0.7639, 0.6421, 0.3783], ["Ta", 0.0807, 0.6735, 0.6174], ["Al", 0.0296, 0.4599, 0.4693], ["Ta", 0.943, 0.1222, 0.3098], ["O", 0.4913, 0.7642, 0.7698], ["O", 0.209, 0.883, 0.4779], ["O", 0.8528, 0.4246, 0.46], ["O", 0.2488, 0.7928, 0.6427], ["Al", 0.486, 0.8896, 0.5398], ["O", 0.8891, 0.7928, 0.8607], ["O", 0.1035, 0.7515, 0.5581], ["O", 0.1395, 0.7757, 0.3881], ["O", 0.7642, 0.2945, 0.5702], ["Al", 0.2913, 0.0147, 0.5164], ["O", 0.8324, 0.9837, 0.3604], ["O", 0.1177, 0.3521, 0.8169], ["Ta", 0.2644, 0.1088, 0.6999], ["Al", 0.4371, 0.8836, 0.4137], ["O", 0.2476, 0.4771, 0.3762], ["O", 0.912, 0.0169, 0.6679], ["O", 0.4852, 0.0327, 0.6824], ["Ta", 0.4979, 0.4466, 0.6488], ["O", 0.2527, 0.231, 0.8223], ["Al", 0.8209, 0.7606, 0.8026], ["Ta", 0.0308, 0.1863, 0.6752], ["O", 0.6064, 0.2036, 0.2863], ["Al", 0.2821, 0.4886, 0.7003], ["O", 0.5889, 0.6248, 0.5108], ["O", 0.0404, 0.0514, 0.3249], ["Ta", 0.5454, 0.1059, 0.7449], ["O", 0.0027, 0.4708, 0.7669], ["O", 0.6715, 0.625, 0.8009], ["O", 0.1705, 0.6212, 0.4857], ["O", 0.8831, 0.3706, 0.6705], ["O", 0.7939, 0.7296, 0.6591], ["Al", 0.344, 0.6751, 0.4795], ["O", 0.0105, 0.101, 0.4228], ["O", 0.9142, 0.086, 0.2423], ["Ta", 0.857, 0.4735, 0.8802], ["O", 0.2121, 0.353, 0.2665], ["O", 0.375, 0.2765, 0.6638], ["Al", 0.6904, 0.9866, 0.3527], ["Al", 0.0766, 0.0703, 0.5657], ["Al", 0.7568, 0.3958, 0.6883], ["O", 0.9009, 0.7966, 0.3881], ["O", 0.8484, 0.1748, 0.4785], ["Ta", 0.6553, 0.8851, 0.7487], ["Al", 0.7963, 0.5341, 0.4727], ["Al", 0.5484, 0.4659, 0.537], ["O", 0.7717, 0.1219, 0.3153], ["O", 0.434, 0.8487, 0.4768], ["O", 0.7112, 0.3164, 0.8847], ["O", 0.9204, 0.7431, 0.7602], ["O", 0.3885, 0.9783, 0.5538], ["Ta", 0.3862, 0.9453, 0.6266], ["Al", 0.5588, 0.1534, 0.406], ["O", 0.1694, 0.9441, 0.7198], ["O", 0.5017, 0.3406, 0.8019], ["O", 0.6688, 0.4125, 0.639], ["Al", 0.5348, 0.5638, 0.4534], ["Ta", 0.9613, 0.3848, 0.5982], ["O", 0.0275, 0.2917, 0.3265], ["O", 0.3885, 0.9952, 0.4035], ["O", 0.3601, 0.8991, 0.7645], ["Al", 0.2447, 0.4095, 0.4322], ["O", 0.2418, 0.6114, 0.8199], ["O", 0.6749, 0.8248, 0.5848], ["O", 0.0122, 0.7305, 0.6629], ["O", 0.0793, 0.1387, 0.5081], ["Al", 0.9812, 0.3643, 0.719], ["Al", 0.7494, 0.4313, 0.5834], ["O", 0.109, 0.5314, 0.6203], ["O", 0.3128, 0.0658, 0.6373], ["O", 0.8455, 0.5403, 0.7179], ["Al", 0.2677, 0.3862, 0.8105], ["Al", 0.1595, 0.1218, 0.4492], ["O", 0.9591, 0.6723, 0.4686], ["O", 0.593, 0.8421, 0.3235], ["O", 0.8699, 0.6094, 0.9162], ["Al", 0.2533, 0.4667, 0.3114], ["O", 0.151, 0.1648, 0.716], ["O", 0.8768, 0.398, 0.3223], ["Al", 0.3098, 0.1956, 0.6015], ["O", 0.6604, 0.2653, 0.7257], ["O", 0.9962, 0.4052, 0.5324], ["Ta", 0.5175, 0.4925, 0.7838], ["O", 0.8605, 0.5384, 0.82], ["O", 0.4145, 0.5701, 0.3], ["Ta", 0.5552, 0.6789, 0.3345], ["O", 0.9372, 0.9357, 0.5834], ["Al", 0.4084, 0.2707, 0.4406], ["O", 0.494, 0.2503, 0.397], ["O", 0.72, 0.2664, 0.3839], ["O", 0.6393, 0.026, 0.5351], ["O", 0.4922, 0.8922, 0.6066], ["O", 0.0378, 0.5037, 0.4038], ["O", 0.7051, 0.4792, 0.5301], ["O", 0.3405, 0.4433, 0.7513], ["O", 0.5795, 0.0356, 0.8939], ["O", 0.5258, 0.1341, 0.8141], ["O", 0.2678, 0.2798, 0.4269], ["O", 0.2792, 0.6287, 0.7133], ["O", 0.3807, 0.4999, 0.6527], ["O", 0.9258, 0.2014, 0.7216], ["O", 0.8615, 0.5716, 0.379], ["O", 0.1267, 0.9915, 0.4096], ["O", 0.6964, 0.574, 0.436], ["Al", 0.8643, 0.4254, 0.3887], ["O", 0.4324, 0.7161, 0.5406], ["Ta", 0.3139, 0.7223, 0.7689], ["Al", 0.9857, 0.7156, 0.4034], ["Al", 0.8814, 0.6934, 0.6988], ["Al", 0.207, 0.8874, 0.7722], ["H", 0.0519, 0.3572, 0.2233], ["H", 0.8671, 0.1161, 0.2237], ["H", 0.5584, 0.2453, 0.2891], ["H", 0.2775, 0.3688, 0.2433], ["H", 0.1647, 0.167, 0.8229], ["H", 0.8856, 0.8542, 0.8815], ["H", 0.6308, 0.0292, 0.9191], ["H", 0.8796, 0.6843, 0.8972]]}, "definitions": "The barrier for holes is the channel's valence edge less the insulator's, and that for electrons is the insulator's conduction edge less the channel's. By our own rule, the glass's valence edge passes over one filled level for every 20 anions, which in oxides usually puts it 0.2 to 0.7 eV under the highest, and with nitrogen can put it further. Its conduction edge passes over up to as many empty levels that are spread over fewer than ten atoms.", "run_times": ["r²SCAN and HSE06 on the channel in our DFT code, 2 runs (3 to 12 atoms): 17 to 235 s each on 16 vCPUs (AMD EPYC, Intel Xeon).", "melt, quench and vibrations of the glass with PET-MAD, 6 runs (112 atoms): 2,034 to 2,178 s each on 4 vCPUs (AMD EPYC).", "r²SCAN relaxation of the glass in our DFT code, 6 runs (112 atoms): 104 to 454 s each on 16 vCPUs (AMD EPYC, Intel Xeon).", "levels of the glass in our DFT code, once with HSE06 and twice with dielectric-dependent PBE0, 6 runs (112 atoms): 170 to 621 s each on 16 vCPUs (AMD EPYC, Intel Xeon).", "melt and quench of the film with PET-MAD, 16 runs (163 atoms): 2,739 to 3,248 s each on 4 vCPUs (AMD EPYC).", "relaxation of the sheet on the film with PET-MAD and D3, 16 runs (199 atoms): 315 to 907 s each on 4 vCPUs (AMD EPYC, Intel Xeon).", "r²SCAN+rVV10 relaxation of the stack in our DFT code, 16 runs (199 atoms): 102 to 354 s each on 16 vCPUs (AMD EPYC, Intel Xeon)."]}